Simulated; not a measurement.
{"formula": "ScAu2Zn", "space_group": "P4/mmm", "property": "Mössbauer parameters", "of": {"nucleus": "197Au"}, "method": {"name": "r²SCAN", "program": "dft", "known_error": "Those of linear gold(I) were 11 to 38% too small, and those of square-planar gold(III) up to 1.9 mm/s off, most of all where the measured one is near zero."}, "notes": ["Spin–orbit coupling is left out, which can move the gradients at and beside Au. In our tests it moved some heavy elements' by next to nothing, and Bi's in Bi₂Se₃ by over half.", "The line was fitted to shifts from −1.47 to +2.45 mm/s, so one outside that range may be further off."], "caution": "The crystal's structure or ground state is in some doubt; see the notes after the results.", "structure": {"cell": {"a": 3.233, "c": 6.673}, "sites": [["Sc", "1a", 0, 0, 0], ["Au", "2h", 0.5, 0.5, 0.2668], ["Zn", "1b", 0, 0, 0.5]], "relaxed_in": "r²SCAN", "starting_structure": "a calculated one from the Alexandria database"}, "values": {"sites": {"Au": {"isomer_shift_mm_per_s": null, "quadrupole_splitting_mm_per_s": -0.8, "Vzz_1e21_V_per_m2": -7.56, "asymmetry": 0, "Vzz_axis": "along c"}}}, "ground_state": {"method": "r²SCAN", "program": "dft", "energy_above_hull_meV_per_atom": 77, "magnetic_order": "none"}, "notes_on_the_results": {"notes": ["The parameters are for atoms at rest. Velocities are for the γ ray of 77.3 keV. The splitting has the sign of eQVzz, for the ground level's tabulated quadrupole moment Q of +547 mb (Stone, IAEA, INDC(NDS)-0833, 2021).", "At Au the isomer shift comes out as +4.61 mm/s.", "By Löwdin's projections in the DFT code, Au's d orbitals hold 9.68 electrons, and dxy + dx²−y² − (dxz + dyz)/2 − dz² is +0.01, with z along the axis of Vzz. These counts move charge from anions to cations, so they compare only between sites with like neighbours, and to about 0.03 electron. A positive imbalance makes Vzz more positive, but uneven p orbitals, which aren't counted, often outweigh it.", "The isomer shift is against a source in Pt, from the density at the nucleus by a straight line that is fitted to the measured shifts of 12 sites. It misses those by nearly a fifth of their range, so the shift isn't given as a value.", "The remaining notes are on the crystal's structure and ground state.", "Another structure of this formula, one from the Materials Project in space group Fm-3m, lies 47 meV per atom below the crystal."]}, "run_times": {"this_property": ["r²SCAN single point with electric field gradients (4 atoms, 14,256 k-points): 41 s on 4 vCPUs (Intel Xeon).", "r²SCAN single point with electric field gradients on a coarser k-mesh as a check (4 atoms, 5,776 k-points): 78 s on 4 vCPUs (Intel Xeon).", "r²SCAN single point (4 atoms, 2,800 k-points): 46 s on 4 vCPUs (Intel Xeon).", "Together these used 11 vCPU-minutes."]}}